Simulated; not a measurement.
{"formula": "SrBiO3", "space_group": "P2_1/c", "property": "surface energy and band edges", "of": {"face": "(1 0 -1)", "termination": "O, with O at 0.15 Å and O at 0.65 Å beneath it as cut"}, "method": {"name": "r²SCAN on a slab, with HSE06 for the band edges that are marked so", "program": "dft", "known_error": "In our tests on ten faces, ionisation energies were on average 0.4 eV off in HSE06 and 0.8 in r²SCAN, and up to 1.1 and 1.7 too low (MgO), and seven faces' affinities 0.3 and 0.4 eV off on average, and up to 0.9 and 1.2; the surface energy is untested."}, "notes": ["The band edges are the crystal's own, and leave out the face's states in the gap.", "The cut breaks 11.5 Sr–O (2.50 to 2.82 Å) and 7.7 Bi–O (2.12 to 2.33 Å) bonds per nm², for the two new faces together.", "The slab is bare and stoichiometric. A learned potential (PET-OMat) chose its cut and starting positions, from which r²SCAN relaxed it, with its middle held. A reconstruction may have been missed.", "The remaining notes are on the crystal's structure and ground state.", "With spin–orbit coupling a gap in r²SCAN is usually too narrow, so it needn't be nearer the real one than the gap without."], "caution": "The crystal's structure or ground state is in some doubt; see the notes after the results.", "structure": {"cell": {"a": 5.948, "b": 6.128, "c": 10.362, "beta": 124.94}, "sites": [["Sr", "4e", 0.2365, 0.0502, 0.7507], ["Bi", "2a", 0, 0, 0], ["Bi", "2d", 0.5, 0, 0.5], ["O", "4e", 0.1298, 0.2154, 0.4413], ["O", "4e", 0.2344, 0.6932, 0.4476], ["O", "4e", 0.3419, 0.0417, 0.2376]], "relaxed_in": "r²SCAN", "starting_structure": "a measured one from the Crystallography Open Database", "slab": {"atoms": 60, "thickness_A": 17.8, "surface_cell": {"a": 6.13, "b": 8.5, "gamma": 90.0}}}, "values": {"surface_energy_J_per_m2": 0.75, "ionisation_energy_eV": 4.48, "electron_affinity_eV": 3.76, "ionisation_energy_hse06_eV": 4.76, "electron_affinity_hse06_eV": 3.56, "gap_at_face_eV": 0.52, "empty_surface_states_below_conduction_bottom_eV": 0.2, "tensile_surface_stress_averaged_over_directions_N_per_m": 0.9, "outer_atoms_move_out_from_slab_middle_A": {"O": -0.4}}, "ground_state": {"method": "r²SCAN", "program": "dft", "energy_above_hull_meV_per_atom": 0, "magnetic_order": "none"}, "notes_on_the_results": {"notes": ["The values leave out spin–orbit coupling, which takes the crystal's gap from 0.72 to 0.62 eV, and can move both band edges.", "The remaining notes are on the crystal's structure and ground state.", "Learned potentials relaxed some other structures of this formula and put them higher, and DFT didn't calculate them, so one may still be lower.", "At its size, the gap in r²SCAN is typically 20 to 40% too narrow, by our tests, and can be under half the real one."]}, "run_times": {"this_property": ["The learned potential PET-OMat, first guess at the structure, which DFT may not use (20 atoms): 11 s on 4 vCPUs (Intel Xeon).", "The learned potential PET-OMat, screening and relaxations of candidate slabs, 4 runs (at most 128 atoms): from 98 s (1 face) to 17 min (14 faces) on 16 vCPUs (AMD EPYC), summing to 23 min.", "r²SCAN relaxation in a fixed cell, 6 runs (cell with vacuum): from 4.4 min (40 atoms, 16 k-points, 7 steps) to 18 min (60 atoms, 12 k-points, 10 steps) on 16 vCPUs, summing to 51 min.", "r²SCAN single point, 11 runs: from 7 s (20 atoms, 100 k-points) to 3.2 min (60 atoms, 25 k-points, cell with vacuum) on 16 vCPUs (AMD EPYC), summing to 11 min.", "r²SCAN single point, 2 runs (40 atoms, 6 k-points, cell with vacuum): 39 to 72 s each on 4 vCPUs (AMD EPYC).", "r²SCAN single point with band energies, 3 runs (60 atoms, cell with vacuum): from 3.4 min (20 k-points, bands at 29 k-points) to 7.1 min (25 k-points, bands at 29 k-points) on 16 vCPUs (AMD EPYC), summing to 15 min.", "r²SCAN single point with band energies, 2 runs (20 atoms, bands at 1 k-point): 12 s (60 k-points) and 12 s (75 k-points) on 4 vCPUs (AMD EPYC).", "HSE06 single point with band energies (20 atoms, 60 k-points, bands at 6 k-points): 9.9 min on 16 vCPUs (Intel Xeon).", "HSE06 single point, 3 runs (40 atoms, cell with vacuum): from 5.0 min (9 k-points) to 17 min (6 k-points) on 16 vCPUs, summing to 30 min.", "Together these used 37 vCPU-hours.", "These runs were for 3 cuts of its faces together."]}}